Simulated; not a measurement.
{"formula": "Rb2CrU3O12", "space_group": "R-3m", "property": "refractive index and optical absorption", "method": {"name": "r²SCAN+U by independent particles, moved to HSE06's gap, without excitons, local fields, phonons or spin–orbit coupling", "program": "dft", "known_error": "We have no test on magnets, and in our tests on 54 other crystals with direct gaps over 1.2 eV, it missed the refractive index measured below the gap by 3% on average."}, "notes": ["The onsets share the error of HSE06's gap. In our tests on 44 magnetic insulators of 3d metals, HSE06 missed the measured gap, mostly an edge of absorption, by 0.7 eV on average, and was usually too wide.", "Coordinates of k are in the reciprocal axes of the conventional cell.", "The remaining notes are on the crystal's structure and ground state.", "r²SCAN+U can choose the wrong magnetic order, or give one to a crystal that really has none."], "caution": "Some of these results are doubtful; see the notes after them.", "values": {"refractive_index_at_long_wavelengths": 2.13, "electronic_permittivity": 4.54, "refractive_index_at_589_nm": 2.45, "refractive_index_at_589_nm_by_polarisation": {"across c": 2.44, "along c": 2.48}, "birefringence_at_long_wavelengths": 0.046, "birefringence_at_589_nm": 0.037, "abbe_number": null, "onset_of_direct_absorption_at_1_per_μm_eV": 2.17, "onset_above_band_gap_eV": 0.09, "onset_of_direct_absorption_at_10_per_μm_eV": 2.33, "direct_absorption_at_589_nm_per_μm": 0, "efficiency_of_an_ideal_solar_cell_0.5_μm_thick_by_direct_absorption_percent": 18.2}, "structure": {"cell": {"a": 7.835, "c": 17.542}, "sites": [["Rb", "6c", 0, 0, 0.3677], ["Cr", "3a", 0, 0, 0], ["U", "9d", 0.5, 0, 0.5], ["O", "18h", 0.116, 0.884, 0.9395], ["O", "18h", 0.1278, 0.8722, 0.1986]], "relaxed_in": "r²SCAN+U (U = 1 eV on Cr and 1 eV on uranium)", "starting_structure": "a calculated one from the Alexandria database"}, "ground_state": {"method": "r²SCAN+U", "program": "dft", "energy_above_hull_meV_per_atom": 91, "magnetic_order": "ferromagnetic"}, "notes_on_the_results": {"notes": ["Every transition is moved up by 1.43 eV, which makes the least direct gap 2.17 eV, as in HSE06. The band gap in HSE06 is 2.08 eV, and without phonons nothing is absorbed between the two.", "The transition across r²SCAN+U's least direct gap, at a point near k = (0.15, 0.15, 0), is weak: its Kane energy 2|p|²/m is 0.04 eV, as a mean over polarisations (0.04 across c and 0.03 along c). No transition at that point up to 3.0 eV higher has a mean Kane energy of 1 eV.", "Up to 9 eV, the mean ε₂, smoothed by 0.1 eV, has peaks of 2.1 at 2.4 eV, 4.2 at 4.7 eV, 4.1 at 5.7 eV and 4.3 at 7.3 eV.", "The mean index doesn't rise from 656 nm to 486, where it is 2.30 and 2.13, so it has no Abbe number.", "Sunlight (AM1.5G) offers 12.9 mA/cm² above the band gap of 2.08 eV, of which a film 500 nm thick on a mirror, with no reflection at its front, absorbs 11.1 by direct transitions. With only the radiative loss of a perfect absorber with that gap, a film's efficiency would be 18.2%. That is as uncertain as the absorption near the edge.", "The shift exceeds the gap that it corrects, so the strength of the absorption near the edge is uncertain. Where that absorption is strong, the index is uncertain too, even at long wavelengths. In a magnet one shift for all transitions is crude, and those within an ion's own shell, which colour many such crystals, are missing. If p, d or f levels of uranium form a band edge, spin–orbit coupling mixes them, which can brighten a weak or forbidden transition, though not one that parity forbids. r²SCAN+U misplaces the f levels of uranium, so the transitions from or to them are unreliable.", "Spin–orbit coupling, which is left out, narrows the band gap by an estimated 0.09 eV, and may move the onsets by as much. The absorption at 589 nm could then be much stronger.", "The remaining notes are on the crystal's structure and ground state.", "In our tests on oxides of tetravalent or pentavalent Cr, so narrow a gap in r²SCAN with a U was typically a quarter of HSE06's. So it may be several times too narrow, though the only one that we could set against measurement was too wide."]}, "run_times": {"this_property": ["HSE06 single point with band energies (18 atoms, 3×3×3 k-mesh, bands at 5 k-points, spin-polarised): 2.8 min on 16 vCPUs (Intel Xeon).", "r²SCAN+U single point with independent-particle optics, 2 runs (18 atoms, 196 k-points, spin-polarised): 59 s (1 k-point for the optics, 66 empty bands) and 9.2 min (104 empty bands, k·p interpolation between the k-points) on 16 vCPUs (Intel Xeon).", "Together these used 3.5 vCPU-hours."]}}